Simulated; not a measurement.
{"formula": "C11H16O2", "space_group": "P2_1", "property": "spin–orbit splittings at the band edges", "method": {"name": "r²SCAN with spin–orbit coupling", "program": "dft", "known_error": "In our tests on 11 semiconductors with no atom heavier than tellurium, r²SCAN's split-off energies were typically 5% under the measured ones (in Carrier and Wei, arXiv:cond-mat/0403409), while its gaps are usually too narrow, and its spin splittings have had only one test against measurement (Sakano et al., arXiv:1205.3005)."}, "notes": ["The bands, and so the gap, were made self-consistent with spin–orbit coupling, with no atom moved.", "Coordinates of k are in the reciprocal axes of the conventional cell.", "The remaining notes are on the crystal's structure and ground state.", "In a crystal of molecules, the gap in r²SCAN+rVV10 was typically 35 to 45% narrower than by G₀W₀ in our tests."], "values": {"r²SCAN_gap_without_the_coupling_eV": 3.52, "r²SCAN_gap_with_the_coupling_eV": 3.52, "valence_top_at": "zone-boundary point k = (0.5, 0, −0.5)", "conduction_bottom_at": "near k = (0.5, 0.42, 0)", "valence_spin_splitting_meV": 0, "valence_spin_splitting_coefficient_α_eV_Å": "under 0.05", "conduction_spin_splitting_meV": 0}, "structure": {"cell": {"a": 5.294, "b": 7.099, "c": 12.258, "beta": 91.19}, "sites": [["C", "2a", 0.0282, 0, 0.1108], ["C", "2a", 0.071, 0.2342, 0.4202], ["C", "2a", 0.1297, 0.0374, 0.3731], ["C", "2a", 0.194, 0.1433, 0.1733], ["C", "2a", 0.2768, 0.549, 0.2753], ["C", "2a", 0.2964, 0.0446, 0.2748], ["C", "2a", 0.3095, 0.3426, 0.4403], ["C", "2a", 0.4031, 0.4767, 0.3759], ["C", "2a", 0.401, 0.2177, 0.1], ["C", "2a", 0.4416, 0.555, 0.1765], ["C", "2a", 0.4267, 0.8683, 0.8499], ["H", "2a", 0.0255, 0.7109, 0.503], ["H", "2a", 0.0493, 0.4687, 0.6493], ["H", "2a", 0.0456, 0.566, 0.9639], ["H", "2a", 0.0577, 0.8106, 0.6343], ["H", "2a", 0.0709, 0.2582, 0.1984], ["H", "2a", 0.1301, 0.4512, 0.8413], ["H", "2a", 0.1411, 0.8781, 0.0878], ["H", "2a", 0.227, 0.951, 0.4343], ["H", "2a", 0.2754, 0.8993, 0.9066], ["H", "2a", 0.3271, 0.6043, 0.1071], ["H", "2a", 0.3103, 0.2732, 0.0254], ["H", "2a", 0.3342, 0.8132, 0.776], ["H", "2a", 0.4267, 0.2951, 0.5089], ["H", "2a", 0.4122, 0.1607, 0.8059], ["H", "2a", 0.4046, 0.0268, 0.61], ["H", "2a", 0.4839, 0.5977, 0.9248], ["O", "2a", 0.0561, 0.6005, 0.2729], ["O", "2a", 0.5028, 0.9684, 0.2761]], "relaxed_in": "r²SCAN+rVV10", "starting_structure": "a measured one from the Crystallography Open Database"}, "ground_state": {"method": "r²SCAN+rVV10", "program": "dft", "energy_above_hull_meV_per_atom": 150, "magnetic_order": "none"}, "notes_on_the_results": {"notes": ["Without the coupling, neither edge is a threefold level that lies clear of the other bands, so no split-off energy is given.", "Spins at the valence edge: the band's two branches lie within 1 meV of each other. Near the zone-boundary point k = (0.5, 0, −0.5) they have no splitting that is linear in k, or one with a coefficient under 0.05 eV Å.", "Spins at the conduction edge: the band's two branches lie within 1 meV of each other. The edge lies 0.074 Å⁻¹ from the zone-boundary point k = (0.5, 0.5, 0), where time reversal makes them meet, and 1.8 meV lower than the band there. That is more than the splitting, so the edge has been moved by something else, and no linear coefficient describes it.", "The remaining notes are on the crystal's structure and ground state.", "Its volume ends 6% smaller than in the measured structure from which it began. The calculation leaves out thermal and zero-point expansion."]}, "run_times": {"this_property": ["r²SCAN single point, 2 runs (58 atoms): 10 s (24 k-points) and 22 s (96 k-points) on 16 vCPUs (Intel Xeon).", "r²SCAN single point with band energies, 3 runs (58 atoms, 24 k-points): from 19 s (bands at 20 k-points) to 27 s (bands at 75 k-points) on 16 vCPUs (Intel Xeon), summing to 72 s.", "r²SCAN+SOC single point with band energies (58 atoms, 24 k-points, with a search for the band edges over many further k-points): 2.1 min on 16 vCPUs (Intel Xeon).", "Together these used 62 vCPU-minutes."]}}